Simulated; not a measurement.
{"formula": "Cu8GeSe6", "space_group": "Cc", "property": "Bader charges", "method": {"name": "r²SCAN, with Bader's analysis of the density", "program": "our DFT code", "known_error": "In our tests on over 100 crystals, our DFT code's and VASP's mean charges of an element differed by 0.01 e in the median, and by about 0.3 e at most, in perchlorates, where our DFT code's match a calculation with all the electrons."}, "notes": ["Sites are numbered by element in the order of the structure's list, and are given only where an element's atoms differ by 0.05 e or more.", "A Bader charge is not an oxidation state: in a salt it's usually smaller, and in an alloy it also counts how the atoms share the space.", "Our own script averages the atoms' charges, and gives any maximum of the density on a bond between two like atoms of a non-metal or metalloid to those atoms.", "The remaining notes are on the crystal's structure and ground state.", "r²SCAN puts Cu's and Ag's filled d levels too high, so such a compound's gap is typically 0.6 to 1.1 eV too narrow, and can close."], "values": {"mean_charges_e": {"Cu": 0.35, "Ge": 0.99, "Se": -0.64}, "charges_of_unlike_sites_e": {"Cu1": 0.34, "Cu2": 0.35, "Cu3": 0.39, "Cu4": 0.31, "Cu5": 0.35, "Cu6": 0.36, "Cu7": 0.35, "Cu8": 0.38}, "mean_basin_volumes_Å3": {"Cu": 13.9, "Ge": 14.9, "Se": 25.0}}, "structure": {"cell": {"a": 7.435, "b": 12.816, "c": 11.597, "beta": 90.53}, "sites": [["Cu", "4a", 0, 0.0236, 0], ["Cu", "4a", 0.0039, 0.3104, 0.6134], ["Cu", "4a", 0.0105, 0.0245, 0.2323], ["Cu", "4a", 0.2206, 0.0895, 0.6157], ["Cu", "4a", 0.2369, 0.2463, 0.9855], ["Cu", "4a", 0.2808, 0.2585, 0.497], ["Cu", "4a", 0.2856, 0.4092, 0.1151], ["Cu", "4a", 0.2895, 0.2527, 0.7297], ["Ge", "4a", 0.4963, 0.002, 0.8551], ["Se", "4a", 0.0043, 0.4977, 0.6533], ["Se", "4a", 0.0064, 0.318, 0.3999], ["Se", "4a", 0.0216, 0.1772, 0.1088], ["Se", "4a", 0.228, 0.0868, 0.4034], ["Se", "4a", 0.2723, 0.4165, 0.9005], ["Se", "4a", 0.4994, 0.3331, 0.2481]], "relaxed_in": "r²SCAN", "starting_structure": "a calculated one from the Alexandria database"}, "ground_state": {"method": "r²SCAN", "program": "our DFT code", "energy_above_hull_meV_per_atom": 72, "magnetic_order": "none"}, "run_times": {"this_property": ["Our DFT code, r²SCAN single point with Bader charges (30 atoms, 75 k-points): 2.1 min on 16 vCPUs (Intel Xeon)."]}}